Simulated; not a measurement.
{"series": "Hf(CH3O)(CH3)*, on the clean faces of conductors", "what_changes": "the face", "about": "These values are gathered from the members' own records, and the series may have further members that aren't given here. A pair of members is compared in the methods that have both. The methods disagree on it if two put it in opposite orders, each by more than any stated margin, and it's otherwise too close to tell if one is within that margin. Signs are counted likewise. A percentage is null where the mean size is within the margin. Agreement between methods doesn't show that they're right.", "quantities": [{"quantity": "the energy of Hf(solid) + 2 CH4(g) + H2O(g) → Hf(CH3O)(CH3)* + 2 H2(g), in eV", "methods_and_checks": ["Plane-wave PAW DFT. rev-vdW-DF2 made the structures and vibrations, from starts that learned potentials proposed, and r²SCAN+rVV10, optB88-vdW and RPBE are single points on those structures. optB88-vdW is close kin to rev-vdW-DF2, so their agreement shows little, and RPBE has no dispersion, so it binds large fragments too weakly. A star marks what is adsorbed. Each fragment is alone in its cell on a clean face, where a film that grows is crowded and rough. Energies are electronic, with no zero-point energy unless they say so. Against 9 binding energies of H, O and small molecules on Ru, Rh and Ir, derived from measurements, the mean absolute error was 0.33 eV (29% of the mean size) in rev-vdW-DF2, 0.49 (43%) in r²SCAN+rVV10, 0.33 (29%) in optB88-vdW and 0.29 (25%) in RPBE. In rev-vdW-DF2, all of them were too strong. RPBE's error is mostly that of NH₃ and two alkanes, which it binds too weakly or not at all. In rev-vdW-DF2, 7 differences between them of over 0.2 eV (0.61 on average) were 25% off, and 100% had the right sign. So rev-vdW-DF2 missed our pass mark (0.2 eV and 25%, with differences under 50% off and 85% right in sign). Trends between faces are barely tested. No measured case had a halogen, a precursor or a large ligand, or was on Mo or a compound. In all 26 whole reactions that were checked against tabulated enthalpies (of metal halides, carbonyls and RuO₄), all four methods put the way from the gaseous precursor to the film too far uphill, by a mean 1.6 to 1.9 eV a molecule (47% to 57% of the mean size). Their spread doesn't show this error, and how it's shared among the steps is unknown."], "members": [{"member": "HfN(100)", "rev-vdW-DF2": -0.33, "r²SCAN+rVV10": -0.51, "optB88-vdW": -0.6, "RPBE": 0.99}, {"member": "HfSi(210)", "rev-vdW-DF2": -0.48, "r²SCAN+rVV10": -0.47, "optB88-vdW": -0.59, "RPBE": 0.63}], "agreement": {"margin": 0.05, "all methods but RPBE": {"on_each_member's_sign": {"agree": 2, "disagree": 0}, "on_each_pair's_order": {"agree": 0, "disagree": 0, "too_close_to_tell": 1}}, "all methods": {"on_each_member's_sign": {"agree": 0, "disagree": 2}, "on_each_pair's_order": {"agree": 0, "disagree": 0, "too_close_to_tell": 1}}, "r²SCAN+rVV10 against rev-vdW-DF2": {"on_each_member's_sign": {"agree": 2, "disagree": 0}, "on_each_pair's_order": {"agree": 0, "disagree": 0, "too_close_to_tell": 1}, "mean_difference": -0.085, "mean_absolute_difference_as_percent_of_the_mean_size": 23.5, "mean_absolute_difference_in_changes_between_members_as_percent_of_their_mean_size": 126.7}, "optB88-vdW against rev-vdW-DF2": {"on_each_member's_sign": {"agree": 2, "disagree": 0}, "on_each_pair's_order": {"agree": 0, "disagree": 0, "too_close_to_tell": 1}, "mean_difference": -0.19, "mean_absolute_difference_as_percent_of_the_mean_size": 46.9, "mean_absolute_difference_in_changes_between_members_as_percent_of_their_mean_size": 106.7}, "RPBE against rev-vdW-DF2": {"on_each_member's_sign": {"agree": 0, "disagree": 2}, "on_each_pair's_order": {"agree": 1, "disagree": 0}, "mean_difference": 1.21, "mean_absolute_difference_as_percent_of_the_mean_size": 300.0, "mean_absolute_difference_in_changes_between_members_as_percent_of_their_mean_size": 140.0}}}]}